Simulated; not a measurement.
{"formula": "Ba2Au6InSi", "space_group": "R-3m", "property": "electric field gradients and quadrupole couplings", "method": {"name": "r²SCAN", "program": "dft", "known_error": "These runs use's own PAW data, which differ from the ground state's."}, "notes": ["The gradients are for atoms at rest. Vzz is the tensor's principal value of largest size. A coupling is the size of eQVzz/h, for the isotope's tabulated quadrupole moment Q (Stone, IAEA, INDC(NDS)-0833, 2021).", "Spin–orbit coupling is left out, which can move the gradients at and beside Au and In. In our tests it moved some heavy elements' by next to nothing, and Bi's in Bi₂Se₃ by over half."], "caution": "Some of these results are doubtful; see the notes after them.", "values": {"sites": {"Ba": {"Vzz_1e21_V_per_m2": -1.44, "asymmetry": 0.0, "isotope": "137Ba", "quadrupole_coupling_size_MHz": 8.22, "highest_NQR_line_MHz": 4.11}, "Au": {"Vzz_1e21_V_per_m2": -19.1, "asymmetry": 0.11, "Vzz_axis": "towards a neighbouring Si", "isotope": "197Au", "quadrupole_coupling_size_MHz": 253, "highest_NQR_line_MHz": 127}, "In": {"Vzz_1e21_V_per_m2": -7.03, "asymmetry": 0.0, "isotope": "115In", "quadrupole_coupling_size_MHz": 131, "highest_NQR_line_MHz": 21.9}, "Si": {"Vzz_1e21_V_per_m2": 1.9, "asymmetry": 0.0}}}, "structure": {"cell": {"a": 6.785, "c": 18.81}, "sites": [["Ba", "6c", 0, 0, 0.2835], ["Au", "18h", 0.1445, 0.8555, 0.1134], ["In", "3a", 0, 0, 0], ["Si", "3b", 0, 0, 0.5]], "relaxed_in": "r²SCAN", "starting_structure": "a calculated one from the Alexandria database"}, "ground_state": {"method": "r²SCAN", "program": "dft", "energy_above_hull_meV_per_atom": 58, "magnetic_order": "none"}, "notes_on_the_results": {"notes": ["Among the atoms of Au, Vzz lies along 3 different directions.", "By Löwdin's projections in the DFT code, Au's d orbitals hold 9.69 electrons, and dxy + dx²−y² − (dxz + dyz)/2 − dz² is +0.11, with z along the axis of Vzz. These counts move charge from anions to cations, so they compare only between sites with like neighbours, and to about 0.03 electron. A positive imbalance makes Vzz more positive, but uneven p orbitals, which aren't counted, often outweigh it.", "The gradient at Au is less sure than the known error says. Those of linear gold(I) were 11 to 38% too small, and those of square-planar gold(III) up to 1.9 mm/s off, most of all where the measured one is near zero.", "At Ba, In and Si, a coarser mesh of k-points may change the gradient by up to a quarter, or by 0.04 × 10²¹ V/m² where it is small."]}, "run_times": {"this_property": ["r²SCAN single point with electric field gradients (10 atoms, 12×12×12 k-mesh): 57 s on 4 vCPUs (Intel Xeon).", "r²SCAN single point with electric field gradients on a coarser k-mesh as a check (10 atoms, 800 k-points): 81 s on 4 vCPUs (Intel Xeon).", "r²SCAN single point (10 atoms, 432 k-points): 42 s on 4 vCPUs (AMD EPYC).", "Together these used 12 vCPU-minutes."]}}